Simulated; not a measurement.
{"formula": "Ba2PO3N", "space_group": "Pnma", "property": "electric field gradients and quadrupole couplings", "method": {"name": "r²SCAN", "program": "dft", "known_error": "In our tests on 74 crystals, 83 quadrupole couplings of various elements lay typically 10% from the measured ones, and within 25% four times in five, though small ones can be far off."}, "notes": ["The gradients are for atoms at rest. Vzz is the tensor's principal value of largest size. A coupling is the size of eQVzz/h, for the isotope's tabulated quadrupole moment Q (Stone, IAEA, INDC(NDS)-0833, 2021). A site's number counts its element's sites in the structure's order.", "The remaining notes are on the crystal's structure and ground state.", "The gap in r²SCAN is typically 20 to 30% too narrow, by our tests."], "caution": "Some of these results are doubtful; see the notes after them.", "values": {"sites": {"Ba1": {"Vzz_1e21_V_per_m2": -11.4, "asymmetry": 0.81, "isotope": "137Ba", "quadrupole_coupling_size_MHz": 65.2, "highest_NQR_line_MHz": 35.9}, "Ba2": {"Vzz_1e21_V_per_m2": 13.7, "asymmetry": 0.31, "isotope": "137Ba", "quadrupole_coupling_size_MHz": 78.2, "highest_NQR_line_MHz": 39.7}, "P": {"Vzz_1e21_V_per_m2": -5.16, "asymmetry": 0.12}, "O1": {"Vzz_1e21_V_per_m2": 7.69, "asymmetry": 0.0, "isotope": "17O", "quadrupole_coupling_size_MHz": 4.76, "highest_NQR_line_MHz": 1.43}, "O2": {"Vzz_1e21_V_per_m2": 7.06, "asymmetry": 0.07, "isotope": "17O", "quadrupole_coupling_size_MHz": 4.37, "highest_NQR_line_MHz": 1.31}, "N": {"Vzz_1e21_V_per_m2": 2.5, "asymmetry": 0.06, "Vzz_axis": "towards a neighbouring P", "isotope": "14N", "quadrupole_coupling_size_MHz": 1.23, "highest_NQR_line_MHz": 0.944}}}, "structure": {"cell": {"a": 7.567, "b": 5.771, "c": 10.287}, "sites": [["Ba", "4c", -0.0025, 0.25, 0.1956], ["Ba", "4c", 0.3413, 0.25, 0.9147], ["P", "4c", 0.2704, 0.25, 0.5778], ["O", "4c", 0.4785, 0.25, 0.5825], ["O", "8d", 0.2107, 0.0323, 0.6601], ["N", "4c", 0.1835, 0.25, 0.438]], "relaxed_in": "r²SCAN", "starting_structure": "a calculated one from the Open Quantum Materials Database"}, "ground_state": {"method": "r²SCAN", "program": "dft", "energy_above_hull_meV_per_atom": 0, "magnetic_order": "none"}, "notes_on_the_results": {"notes": ["Among the atoms of N, Vzz lies along 2 different directions.", "By Löwdin's projections, N's p orbital along the axis of Vzz holds 1.37 electrons, and the two across it 1.52 each on average. These counts move charge from anions to cations, so they compare only between sites with like neighbours, and to about 0.03 electron. In our tests an imbalance of under 0.2 electron followed the gradient poorly.", "Where the asymmetry is near 1, Vzz's sign and axis say little."]}, "run_times": {"this_property": ["r²SCAN single point with electric field gradients (28 atoms, 90 k-points): 12 s on 16 vCPUs (AMD EPYC).", "r²SCAN single point (28 atoms, 90 k-points): 16 s on 16 vCPUs (AMD EPYC).", "Together these used 7.5 vCPU-minutes."]}}